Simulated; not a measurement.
{"formula": "CuAu6Ga", "space_group": "I4/mmm", "property": "electric field gradients and quadrupole couplings", "method": {"name": "r²SCAN", "program": "dft", "known_error": "These runs use's own PAW data, which differ from the ground state's."}, "notes": ["The gradients are for atoms at rest. Vzz is the tensor's principal value of largest size. A coupling is the size of eQVzz/h, for the isotope's tabulated quadrupole moment Q (Stone, IAEA, INDC(NDS)-0833, 2021). A site's number counts its element's sites in the structure's order.", "Spin–orbit coupling is left out, which can move the gradients at and beside Au. In our tests it moved some heavy elements' by next to nothing, and Bi's in Bi₂Se₃ by over half."], "caution": "Some of these results are doubtful; see the notes after them.", "values": {"sites": {"Cu": {"Vzz_1e21_V_per_m2": -1.87, "asymmetry": 0.0, "isotope": "63Cu", "quadrupole_coupling_size_MHz": 9.93, "highest_NQR_line_MHz": 4.96}, "Au1": {"Vzz_1e21_V_per_m2": 2.37, "asymmetry": 0.0, "Vzz_axis": "along c", "isotope": "197Au", "quadrupole_coupling_size_MHz": 31.3, "highest_NQR_line_MHz": 15.7}, "Au2": {"Vzz_1e21_V_per_m2": -5.91, "asymmetry": 0.19, "Vzz_axis": "at right angles to c", "isotope": "197Au", "quadrupole_coupling_size_MHz": 78.2, "highest_NQR_line_MHz": 39.3}, "Ga": {"Vzz_1e21_V_per_m2": -0.7, "asymmetry": 0.0, "isotope": "69Ga", "quadrupole_coupling_size_MHz": 2.88, "highest_NQR_line_MHz": 1.44}}}, "structure": {"cell": {"a": 4.112, "c": 15.594}, "sites": [["Cu", "2a", 0, 0, 0], ["Au", "4e", 0, 0, 0.2482], ["Au", "8g", 0, 0.5, 0.1134], ["Ga", "2b", 0, 0, 0.5]], "relaxed_in": "r²SCAN", "starting_structure": "a calculated one from the Alexandria database"}, "ground_state": {"method": "r²SCAN", "program": "dft", "energy_above_hull_meV_per_atom": 19, "magnetic_order": "none"}, "notes_on_the_results": {"notes": ["By Löwdin's projections in the DFT code, Au1's d orbitals hold 9.78 electrons, and dxy + dx²−y² − (dxz + dyz)/2 − dz² is 0.00, with z along the axis of Vzz; Au2's d orbitals hold 9.71 electrons, and dxy + dx²−y² − (dxz + dyz)/2 − dz² is −0.03, with z along the axis of Vzz. These counts move charge from anions to cations, so they compare only between sites with like neighbours, and to about 0.03 electron. A positive imbalance makes Vzz more positive, but uneven p orbitals, which aren't counted, often outweigh it.", "The gradient at Au1 and Au2 is less sure than the known error says. Those of linear gold(I) were 11 to 38% too small, and those of square-planar gold(III) up to 1.9 mm/s off, most of all where the measured one is near zero.", "At Cu and Ga, a coarser mesh of k-points may change the gradient by up to a quarter, or by 0.04 × 10²¹ V/m² where it is small."]}, "run_times": {"this_property": ["r²SCAN single point with electric field gradients (8 atoms, 3,087 k-points): 77 s on 4 vCPUs (Intel Xeon).", "r²SCAN single point with electric field gradients on a coarser k-mesh as a check (8 atoms, 1,600 k-points): 30 s on 4 vCPUs (Intel Xeon).", "r²SCAN single point (8 atoms, 800 k-points): 31 s on 4 vCPUs (AMD EPYC).", "Together these used 9.2 vCPU-minutes."]}}